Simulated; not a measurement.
{"formula": "Tm", "space_group": "P6_3/mmc", "property": "the elastic constants, and the bulk, shear and Young's moduli", "method": {"name": "small strains, starting from the crystal as relaxed in PBE+D3", "program": "our DFT code", "run_in": "PBE+D3", "as_run": ["Our DFT code strained the relaxed crystal, in PBE+D3."], "in_general": "The cell is strained slightly along each independent direction, its atoms are relaxed, and the elastic constants are read from the stresses, in the ground state's own method and magnetic order. The moduli are Hill's means for a dense polycrystal at 0 K. They say how a perfect crystal gives at first, and nothing of when it yields or breaks. Our DFT code, VASP or ABINIT gives the forces and stresses, and our own scripts fit the constants to them. Outside our DFT code they also relax the atoms, and they correct VASP's stress for its cutoff.", "caveats": ["Our PAW files hold the 4f electrons of Tm in the core, as those of a trivalent ion, so its 4f moments and levels are left out unless a method treats that shell by name."]}, "notes": ["Our DFT code strained the relaxed crystal, in PBE+D3."], "values": {"bulk_modulus_in_GPa": 48, "shear_modulus_in_GPa": 33, "Young's_modulus_in_GPa": 80}, "structure": {"cell": {"a": 3.513, "c": 5.452}, "sites": [["Tm", "2c", "1/3", "2/3", 0.25]], "relaxed_in": "PBE+D3", "starting_structure": "a measured one from the Crystallography Open Database"}, "notes_on_the_results": {"notes": ["Elastic constants in GPa (atoms relaxed under strains of about 2%, x along a and y in the plane of a and b): C₁₁ = 92.0, C₁₂ = 27.7, C₁₃ = 23.3, C₃₃ = 96.8, C₄₄ = 31.8.", "A polycrystal, by Hill's mean: bulk modulus 47.7 GPa, shear modulus 32.9 GPa, Young's modulus 80.2 GPa, Poisson's ratio 0.22."]}, "run_times": {"this_calculation": ["Our DFT code, PBE+D3 relaxation in a fixed cell for the elastic constants, 2 runs (2 atoms, 7,935 k-points, 1 step): 4 s each on 4 vCPUs (AMD EPYC).", "Our DFT code, PBE+D3 relaxation in a fixed cell for the elastic constants, 2 runs (2 atoms, 7,935 k-points, 3 steps): 13 to 22 s each on 16 vCPUs.", "Together these used 9.9 vCPU-minutes."]}}